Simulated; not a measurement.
{"formula": "Ca16Mg12Pd", "space_group": "Cm", "property": "Bader charges", "method": {"name": "r²SCAN, with Bader's analysis of the density", "program": "our DFT code", "known_error": "In our tests on over 100 crystals, our DFT code's and VASP's mean charges of an element differed by 0.01 e in the median, and by about 0.3 e at most, in perchlorates, where our DFT code's match a calculation with all the electrons."}, "notes": ["Sites are numbered by element in the order of the structure's list, and are given only where an element's atoms differ by 0.05 e or more.", "A Bader charge is not an oxidation state: in a salt it's usually smaller, and in an alloy it also counts how the atoms share the space.", "Our own script averages the atoms' charges, and gives any maximum of the density on a bond between two like atoms of a non-metal or metalloid to those atoms.", "Electrons between the atoms, as in an electride, count as an atom's unless the density has a maximum there."], "structure": {"cell": {"a": 12.353, "b": 17.244, "c": 10.629, "beta": 124.28}, "sites": [["Ca", "2a", 0, 0, 0], ["Ca", "2a", 0.0256, 0, 0.3674], ["Ca", "2a", 0.3049, 0, 0.0538], ["Ca", "2a", 0.4533, 0, 0.6624], ["Ca", "4b", 0.0266, 0.2937, 0.6564], ["Ca", "4b", 0.0586, 0.3866, 0.3791], ["Ca", "4b", 0.2141, 0.206, 0.0323], ["Ca", "4b", 0.3263, 0.329, 0.3463], ["Ca", "4b", 0.3529, 0.3441, 0.7627], ["Ca", "4b", 0.4464, 0.1425, 0.9342], ["Mg", "2a", 0.6566, 0, 0.1774], ["Mg", "2a", 0.8385, 0, 0.5566], ["Mg", "4b", 0.0063, 0.1917, 0.1688], ["Mg", "4b", 0.1015, 0.093, 0.7081], ["Mg", "4b", 0.1929, 0.1865, 0.5251], ["Mg", "4b", 0.2389, 0.4116, 0.9754], ["Mg", "4b", 0.2612, 0.0956, 0.3247], ["Pd", "2a", 0.7231, 0, 0.7281]], "relaxed_in": "r²SCAN", "starting_structure": "a calculated one from the Alexandria database"}, "values": {"mean_charges_e": {"Ca": 1.11, "Mg": -1.21, "Pd": -3.21}, "charges_of_unlike_sites_e": {"Ca1": 1.18, "Ca2": 1.26, "Ca3": 0.87, "Ca4": 1.2, "Ca5": 0.98, "Ca6": 1.15, "Ca7": 1.09, "Ca8": 1.15, "Ca9": 1.15, "Ca10": 1.1, "Mg1": -1.74, "Mg2": -0.1, "Mg3": -1.25, "Mg4": -1.56, "Mg5": -1.26, "Mg6": -0.65, "Mg7": -1.62}, "mean_basin_volumes_Å3": {"Ca": 20.5, "Mg": 46.0, "Pd": 54.4}}, "ground_state": {"method": "r²SCAN", "program": "our DFT code", "energy_above_hull_meV_per_atom": 72, "magnetic_order": "none"}, "run_times": {"this_property": ["Our DFT code, r²SCAN single point with Bader charges (29 atoms, 96 k-points): 91 s on 16 vCPUs (Intel Xeon)."]}}